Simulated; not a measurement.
{"formula": "Sr2Pt4Zn3Sn", "space_group": "P-4m2", "property": "relaxed structure and formation energy", "method": {"name": "r²SCAN", "program": "our DFT code", "known_error": "On alloys and other crystals with few anions or none in our tests, it missed measured formation enthalpies by 0.05 eV per atom and volumes by 1.5% on average. Its competing phases and elements may have used any of our builds. Put on one zero, their energies agreed within 0.13 meV per atom in nine of ten, but about one magnetic run in fifty ended in another state."}, "notes": ["A learned potential took the relaxation's first steps, and DFT finished it. No distortion of lower symmetry was looked for, except any that an order of spins or orbitals brings, so the crystal may be unstable against one.", "The values with spin–orbit coupling rest on a further run, with no atom moved. All the others leave it out. In our tests on six compounds, our DFT code and VASP differed by 0.01 eV per atom on average in the coupling's effect on the formation energy.", "The hull is built from a list of measured and predicted phases of these elements, in the same method. Most of those were relaxed by a learned potential and then loosely by DFT, which in a few left the potential's cell as it was.", "In our tests the cohesive energies of 22 transition metals missed by 0.4 eV per atom on average, and a compound carries its elements' errors in proportion.", "The states at the Fermi level are averaged over about 0.1 eV.", "A label such as Pt1 counts that element's sites, in the structure's order.", "The formation energy is relative to fcc Sr (ferromagnetic in r²SCAN, unlike the real metal; the moments lower that metal by about 8 meV per Sr atom), fcc Pt, hcp Zn and grey Sn.", "Our list of phases has no other structure of this formula, so none was compared.", "r²SCAN puts grey tin, the reference for Sn, about 0.1 eV per atom too far below white tin, the metal (against the real difference in Mehl et al., arXiv:2010.07168). So a metal's formation energy can be about 0.1 eV too high for each Sn atom, as our fit to measured intermetallics also finds, with a wide scatter. That changes its energy above the hull only where elemental Sn is a competing phase."], "structure": {"cell": {"a": 4.345, "c": 10.734}, "sites": [["Sr", "2g", 0, 0.5, 0.2344], ["Pt", "1a", 0, 0, 0], ["Pt", "1b", 0.5, 0.5, 0], ["Pt", "2g", 0, 0.5, 0.6392], ["Zn", "1c", 0.5, 0.5, 0.5], ["Zn", "2g", 0, 0.5, 0.8752], ["Sn", "1d", 0, 0, 0.5]], "relaxed_in": "r²SCAN", "before_relaxation": {"source": "a calculated one from the Alexandria database", "space_group": "P-4m2", "cell": {"a": 4.368, "c": 10.928}, "sites": [["Sr", "2g", 0, 0.5, 0.2326], ["Pt", "1a", 0, 0, 0], ["Pt", "1b", 0.5, 0.5, 0], ["Pt", "2g", 0, 0.5, 0.6406], ["Zn", "1c", 0.5, 0.5, 0.5], ["Zn", "2g", 0, 0.5, 0.8739], ["Sn", "1d", 0, 0, 0.5]]}}, "values": {"formation_energy_eV_per_atom": -0.765, "energy_above_hull_meV_per_atom": 38, "cohesive_energy_eV_per_atom": 4.16, "band_gap_eV": 0.0, "states_at_fermi_level_per_eV_per_atom": 0.33, "unenhanced_sommerfeld_coefficient_mJ_per_K2_per_mol_of_atoms": 0.78, "density_g_per_cm3": 10.41, "volume_Å3_per_atom": 20.27, "magnetic_order": "none", "formation_energy_with_spin_orbit_eV_per_atom": -0.733, "band_gap_with_spin_orbit_eV": 0.0, "states_at_fermi_level_with_spin_orbit_per_eV_per_atom": 0.34, "dimensions_of_bonding": 3, "is_polar": false, "nearest_neighbours_Å": {"Pt–Zn": 2.53, "Pt–Sn": 2.64, "Sr–Zn": 3.29}, "neighbours": {"Sr": "6 Zn (4 at 3.29 and 2 at 3.58 Å), 8 Pt (4 at 3.32 and 4 at 3.36 Å) and 2 Sn at 3.58 Å", "Pt1 and Pt2": "4 Zn at 2.55 Å, 4 Pt at 3.07 Å and 4 Sr at 3.32 Å [distorted cuboctahedron]", "Pt3": "3 Zn (1 at 2.53 and 2 at 2.64 Å), 2 Sn at 2.64 Å and 4 Sr at 3.36 Å", "Zn1": "4 Pt at 2.64 Å, 4 Sn at 3.07 Å and 4 Sr at 3.58 Å [distorted cuboctahedron]", "Zn2": "5 Pt (1 at 2.53 and 4 at 2.55 Å) and 4 Sr at 3.29 Å", "Sn": "4 Pt at 2.64 Å, 4 Zn at 3.07 Å and 4 Sr at 3.58 Å [distorted cuboctahedron]"}, "lowest_mixture_of_other_formulas": [{"formula": "SrPt3Zn2", "space_group": "P6/mmm", "share_of_atoms": 0.457, "formation_energy_eV_per_atom": -0.828, "structure_is_from": "Alexandria"}, {"formula": "SrPt2Zn4", "space_group": "P4_2/mnm", "share_of_atoms": 0.259, "formation_energy_eV_per_atom": -0.633, "structure_is_by_analogy": true}, {"formula": "SrPtSn", "space_group": "Pnma", "share_of_atoms": 0.222, "formation_energy_eV_per_atom": -0.934, "structure_is_from": "the Materials Project"}, {"formula": "Sr6Pt11Sn12", "space_group": "Ibam", "share_of_atoms": 0.063, "formation_energy_eV_per_atom": -0.857, "structure_is_from": "the Materials Project"}], "energy_above_that_mixture_meV_per_atom": 38}, "notes_on_the_results": {"notes": ["No lower state came from starting with parallel spins."]}, "run_times": {"relaxation_and_ground_state": ["The learned potential PET-MAD, first guess at the structure, which DFT may not use (10 atoms): 10 s on 4 vCPUs (AMD EPYC).", "Our DFT code, r²SCAN single point, 5 runs (10 atoms): from 18 s (64 k-points, spin-polarised) to 34 s (432 k-points) on 4 vCPUs (AMD EPYC), summing to 2.1 min.", "Our DFT code, r²SCAN relaxation (10 atoms, 196 k-points, 5 steps): 11 s on 16 vCPUs (AMD EPYC).", "Our DFT code, r²SCAN single point with band energies (10 atoms, 256 k-points, bands at 121 k-points): 12 s on 16 vCPUs (AMD EPYC).", "Our DFT code, r²SCAN single point with density of states (10 atoms, 147 k-points, 1,176-point k-mesh for the density of states): 14 s on 16 vCPUs (AMD EPYC).", "Our DFT code, r²SCAN+SOC single point with density of states (10 atoms, 147 k-points, 1,176-point k-mesh for the density of states): 41 s on 16 vCPUs (AMD EPYC).", "Together these used 30 vCPU-minutes."]}}